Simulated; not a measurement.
{"formula": "Ca2PtAu3Al4", "space_group": "P-4m2", "property": "optical response and colour of a metal", "method": {"name": "r²SCAN", "program": "dft", "known_error": "In our tests on 21 metals, its reflectance near 633 nm missed the measured one by 4 percentage points in the median, but by 19 to 28 in copper, TiN and AuAl₂, and in an earlier test by 38 in VN."}, "notes": ["The spectrum is that of independent particles, without local fields or spin–orbit coupling. The free electrons' damping isn't calculated, but taken as 0.1 eV. The transitions between bands are smeared by 0.1 eV, and their lifetimes, which would smooth peaks and dips, are left out.", "A reflectance is a flat surface's at normal incidence, and the colour is that of its mirror reflection in daylight. They and ε are means over polarisations. The film is free-standing and has that mean ε, and the sunlight is AM1.5G. The sphere is far smaller than the wavelength, and a value for a range is a mean over photon energy.", "r²SCAN puts the filled d bands of Au too high, so any transitions from them begin too low, in a true metal by some tenths of an eV.", "The lowest plasmon is taken as the first energy at which ε₁ rises through zero with an ε₂ under 2, or under 5 if that zero is sharp. The strongest peak of energy loss can lie far higher. Over 8 eV ε₁ often grazes zero, so the plasmon can be many eV wide, and another zero could have counted. Its energy hasn't been tested against measurement."], "structure": {"cell": {"a": 4.34, "c": 10.49}, "sites": [["Ca", "2g", 0, 0.5, 0.2449], ["Pt", "1a", 0, 0, 0], ["Au", "1b", 0.5, 0.5, 0], ["Au", "2g", 0, 0.5, 0.6367], ["Al", "1c", 0.5, 0.5, 0.5], ["Al", "1d", 0, 0, 0.5], ["Al", "2g", 0, 0.5, 0.8775]], "relaxed_in": "r²SCAN", "starting_structure": "a calculated one from the Alexandria database"}, "values": {"unscreened_plasma_energy_of_free_electrons_eV": 5.1, "least_unscreened_plasma_energy_over_polarisations_eV": 3.31, "polarisation_of_plasmon_and_onset": "across c", "lowest_plasmon_eV": 11.64, "interband_onset_eV": null, "reflectance_percent": {"450 nm": 64, "550 nm": 64, "633 nm": 69, "650 nm": 71}, "permittivity_at_633_nm": {"ε1": -12, "ε2": 12}, "interband_ε2": {"0.5 eV": 72, "0.75 eV": 87, "1 eV": 45, "1.25 eV": 25, "1.5 eV": 21, "2 eV": 12, "3 eV": 6.0, "5 eV": 5.6}, "plasmonic_quality_−ε1/ε2_at_633_nm": 0.98, "colour_CIELAB": {"L*": 85, "a*": 2, "b*": 1, "C*": 2}, "sunlight_absorbed_by_an_opaque_piece_percent": 28, "daylight_through_a_10_nm_film_percent": 32, "width_of_hyperbolic_range_eV": 0.0, "absorption_of_a_small_sphere_in_water_um2_per_um3": {"400 to 700 nm": 25, "700 to 1350 nm": 3.7}, "mean_interband_ε2_from_800_to_2500_nm": 49}, "ground_state": {"method": "r²SCAN", "program": "dft", "energy_above_hull_meV_per_atom": 47, "magnetic_order": "none"}, "notes_on_the_results": {"notes": ["The free electrons' plasma energy is 5.10 eV (5.8 across c and 3.3 along c). The plasmon is given for light polarised across c, where the crystal conducts best. With the transitions between bands, the lowest plasmon lies at 11.64 eV, where that polarisation's ε₁ rises through zero and ε₂, with the free electrons' part, is 1.5.", "Up to 8 eV, the mean ε₂ of the transitions between bands has a local peak of 6.1 at 4.5 eV. For light polarised across c, the ε₂ of the transitions between bands is already over 1 at 0.3 eV, the lowest energy that is looked at, so no onset is given. A clear window, in which it stays under 1 just above the plasmon, is looked for only where the plasmon lies under 5 eV.", "At 633 nm, by axis, ε is −9.4 + 12i across c and −17 + 13i along c. Depending on the polarisation, it reflects 65% across c and 77% along c, a contrast of 12 points.", "The absorption of a small sphere of it in water has no strong, clear peak between 0.5 and 5 eV, but rises to 79 μm² per μm³ by 5 eV. The sphere's plasmon needs ε₁ near −3.5 and a small ε₂.", "From 3.93 eV to 5.09 eV, ε₁ is negative for one polarisation and positive for another, and that is the widest of several such stretches. But to count as hyperbolic it has to be larger in size than ε₂ in both, and no such range is 0.05 eV wide. Within that stretch it comes nearest at 4.05 eV, where ε is −1.3 + 5.4i across c and 1.1 + 4.6i along c."]}, "run_times": {"this_property": ["r²SCAN single point with independent-particle optics (10 atoms, 294 k-points, 147-point k-mesh for the optics, 131 bands, k·p interpolation between the k-points): 1.7 min on 4 vCPUs (AMD EPYC)."]}}